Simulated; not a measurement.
{"series": "the O vacancy in a stack of amorphous HfO₂ on monolayer WSe₂, by its depth at interface 1, monolayer WSe₂ under amorphous HfO₂", "what_changes": "its depth, and with it the local bonds and strain, and the potential of any built-in field, which in a glass is an accident of this small cell", "about": "These values are gathered from the members' own records, and the series may have further members that aren't given here. A pair of members is compared in the methods that have both. The methods disagree on it if two put it in opposite orders, each by more than any stated margin, and it's otherwise too close to tell if one is within that margin. Signs are counted likewise. A percentage is null where the mean size is within the margin. Agreement between methods doesn't show that they're right.", "quantities": [{"quantity": "the level +2/+1, in eV over the valence edge of monolayer WSe₂", "methods_and_checks": ["Plane-wave PAW DFT, with waves that fade out about a cutoff of 510 eV and end at 561, the one k-point (¼, ¼, ¼) and 0.01 eV of Gaussian smearing. The meta-GGA r²SCAN and the screened hybrid HSE06 each relaxed all the atoms, at a fixed lattice. In this stack r²SCAN has rVV10 and HSE06 has D3(BJ), and the others have no dispersion. In the model that corrects for periodic images, the sheet has its bulk crystal's permittivities over one layer's spacing, and a further 0.6 Å of vacuum, with smoothed edges, parts it from the insulator on each side. That width was fitted to the far atoms' potentials in 58 charged states of such stacks with glasses, and in five with h-BN. Each cell is a periodic stack of 200 to 350 atoms or so, and a charge's images are corrected for in a model of layered dielectrics. Each charge has the lowest form that a search found near that site with the charge kept at the defect. Where a level lies outside the stack's gap, one of its charges is only metastable, and may lie several eV over a form that gives its carrier to the bands. A layer's band edges are calculated apart, in the same functional on a k-mesh, and lined up by the potential at its inner atoms. They are the bulk material's, and lack a thin layer's confinement, though a monolayer's are those of the lone sheet. A crystal's have r²SCAN's shift from spin–orbit coupling, which nothing else has, and a glass's lie in the tails of its bands. Against 10 measured levels of dangling bonds at Si and SiC under SiO₂, HSE06 was 0.58 eV off on average (28% of the gap). That failed our check, as it did no better between like cases than predicting no change. On Si its +1/0 levels were on average 0.31 eV too low (28%), and its 0/−1 levels 0.13 eV too high (12%). On SiC those of a C adatom over a second-layer C, which may not be the measured centre, were 2.01 eV too high (62%). Against 46 measured levels of main-group defects in bulk crystals, placed in the middle of such stacks' channels, HSE06 gave a value for 43, and was 0.13 eV off on average (7% of the gap). That missed our marks, but beat predicting no change between like cases. Against 24 measured levels of transition metals placed likewise, HSE06 was 0.18 eV off on average (13% of the gap). That passed our check. Against 9 measured levels in insulators, which are less surely assigned, HSE06 gave a value for 7, and was 0.54 eV off on average (8% of the insulator's calculated gap), mostly too low. That missed our marks, but beat predicting no change between like cases. Against 36 measured valence offsets at insulators, HSE06 was 0.73 eV off on average (36% of their size), mostly too low. That missed our marks, but beat predicting no change between like cases. HSE06's isotropic hyperfine couplings were a median of 22% from 9 measured ones. That missed our marks, but beat predicting no change between like cases. No vacancy was annealed. An ionic glass can close up around an ionised one, so charge +2 may reach lower forms, which would raise its levels. In two bulk cells of amorphous IGZO, anneals gained 0.5 to 0.9 eV, though much of that may have been the glass's own ageing."], "members": [{"member": "2.0 Å into the amorphous HfO₂ from interface 1, monolayer WSe₂ under amorphous HfO₂ (at O132, which was bonded to three Hf)", "note": "In HSE06 these two charges are never the lowest together. In HSE06's charge +2 a neighbouring O has moved into the vacant site and left its own, which makes another defect. So a level between such a charge and another joins two different defects. In HSE06 these atoms have left their sites in the clean stack, by up to 1.5 Å: in charge +2, O162. The energies and levels of such a charge include that rearrangement."}, {"member": "2.5 Å into the amorphous HfO₂ from interface 1, monolayer WSe₂ under amorphous HfO₂ (at O185, which was bonded to three Hf)", "note": "In HSE06 these two charges are never the lowest together. In HSE06's charge +2 every held start rebonded, so that the defect left the site at which it was made, or spread into the glass. A level to a charge that stayed includes that rearrangement, which needn't be undone when the carrier returns.", "HSE06": 2.28, "HISS": 2.4, "TASK": 2.21, "r²SCAN": 1.99}, {"member": "3.2 Å into the amorphous HfO₂ from interface 1, monolayer WSe₂ under amorphous HfO₂ (at O136, which was bonded to three Hf)", "note": "In r²SCAN charge +2 lies 0.88 eV lower, by its relaxation alone, once the defect has moved to a site nearby, which isn't counted here. In HSE06's charge +2, +1 and 0 a neighbouring O has moved into the vacant site and left its own, which makes another defect.", "HSE06": 1.39, "HISS": 1.45, "TASK": 1.51, "r²SCAN": 1.12}, {"member": "4.6 Å into the amorphous HfO₂ from interface 1, monolayer WSe₂ under amorphous HfO₂ (at O157, which was bonded to four Hf)", "note": "In HSE06 these two charges are never the lowest together.", "HSE06": 1.91, "HISS": 2.01, "TASK": 2.09, "r²SCAN": 1.68}, {"member": "5.2 Å into the amorphous HfO₂ from interface 1, monolayer WSe₂ under amorphous HfO₂ (at O173, which was bonded to four Hf)", "note": "In HSE06 these two charges are never the lowest together. In r²SCAN charge +2 lies 1.20 eV lower, by its relaxation alone, once the defect has moved to a site nearby, which isn't counted here.", "HSE06": 1.33, "HISS": 1.4, "TASK": 1.32, "r²SCAN": 0.92}, {"member": "6.3 Å into the amorphous HfO₂ from interface 1, monolayer WSe₂ under amorphous HfO₂ (at O142, which was bonded to three Hf)", "note": "In HSE06 these two charges are never the lowest together. In r²SCAN charge +2 lies 1.06 eV lower, by its relaxation alone, once the defect has moved to a site nearby, which isn't counted here. In HSE06's charge +2 the stack has rebonded well beyond the defect, and an atom over 5 Å away has moved by over 1 Å. Its energy and levels include that rearrangement. A cell of twice the area moves HSE06's energy of charge +2 by +0.28 eV, so the values aren't converged to better than that."}]}, {"quantity": "the level +2/0, in eV over the valence edge of monolayer WSe₂", "methods_and_checks": ["Plane-wave PAW DFT, with waves that fade out about a cutoff of 510 eV and end at 561, the one k-point (¼, ¼, ¼) and 0.01 eV of Gaussian smearing. The meta-GGA r²SCAN and the screened hybrid HSE06 each relaxed all the atoms, at a fixed lattice. In this stack r²SCAN has rVV10 and HSE06 has D3(BJ), and the others have no dispersion. In the model that corrects for periodic images, the sheet has its bulk crystal's permittivities over one layer's spacing, and a further 0.6 Å of vacuum, with smoothed edges, parts it from the insulator on each side. That width was fitted to the far atoms' potentials in 58 charged states of such stacks with glasses, and in five with h-BN. Each cell is a periodic stack of 200 to 350 atoms or so, and a charge's images are corrected for in a model of layered dielectrics. Each charge has the lowest form that a search found near that site with the charge kept at the defect. Where a level lies outside the stack's gap, one of its charges is only metastable, and may lie several eV over a form that gives its carrier to the bands. A layer's band edges are calculated apart, in the same functional on a k-mesh, and lined up by the potential at its inner atoms. They are the bulk material's, and lack a thin layer's confinement, though a monolayer's are those of the lone sheet. A crystal's have r²SCAN's shift from spin–orbit coupling, which nothing else has, and a glass's lie in the tails of its bands. Against 10 measured levels of dangling bonds at Si and SiC under SiO₂, HSE06 was 0.58 eV off on average (28% of the gap). That failed our check, as it did no better between like cases than predicting no change. On Si its +1/0 levels were on average 0.31 eV too low (28%), and its 0/−1 levels 0.13 eV too high (12%). On SiC those of a C adatom over a second-layer C, which may not be the measured centre, were 2.01 eV too high (62%). Against 46 measured levels of main-group defects in bulk crystals, placed in the middle of such stacks' channels, HSE06 gave a value for 43, and was 0.13 eV off on average (7% of the gap). That missed our marks, but beat predicting no change between like cases. Against 24 measured levels of transition metals placed likewise, HSE06 was 0.18 eV off on average (13% of the gap). That passed our check. Against 9 measured levels in insulators, which are less surely assigned, HSE06 gave a value for 7, and was 0.54 eV off on average (8% of the insulator's calculated gap), mostly too low. That missed our marks, but beat predicting no change between like cases. Against 36 measured valence offsets at insulators, HSE06 was 0.73 eV off on average (36% of their size), mostly too low. That missed our marks, but beat predicting no change between like cases. HSE06's isotropic hyperfine couplings were a median of 22% from 9 measured ones. That missed our marks, but beat predicting no change between like cases. No vacancy was annealed. An ionic glass can close up around an ionised one, so charge +2 may reach lower forms, which would raise its levels. In two bulk cells of amorphous IGZO, anneals gained 0.5 to 0.9 eV, though much of that may have been the glass's own ageing."], "members": [{"member": "2.0 Å into the amorphous HfO₂ from interface 1, monolayer WSe₂ under amorphous HfO₂ (at O132, which was bonded to three Hf)", "note": "In HSE06's charge +2 a neighbouring O has moved into the vacant site and left its own, which makes another defect. So a level between such a charge and another joins two different defects. In HSE06 these atoms have left their sites in the clean stack, by up to 1.5 Å: in charge +2, O162. The energies and levels of such a charge include that rearrangement.", "HSE06": 1.84, "HISS": 1.94, "TASK": 2.02, "r²SCAN": 1.52}, {"member": "2.5 Å into the amorphous HfO₂ from interface 1, monolayer WSe₂ under amorphous HfO₂ (at O185, which was bonded to three Hf)", "note": "In HSE06's charge +2 every held start rebonded, so that the defect left the site at which it was made, or spread into the glass. A level to a charge that stayed includes that rearrangement, which needn't be undone when the carrier returns.", "HSE06": 1.91, "HISS": 2.02, "TASK": 1.96, "r²SCAN": 1.67}, {"member": "4.6 Å into the amorphous HfO₂ from interface 1, monolayer WSe₂ under amorphous HfO₂ (at O157, which was bonded to four Hf)", "HSE06": 1.73, "HISS": 1.84, "TASK": 1.85, "r²SCAN": 1.5}, {"member": "5.2 Å into the amorphous HfO₂ from interface 1, monolayer WSe₂ under amorphous HfO₂ (at O173, which was bonded to four Hf)", "note": "In r²SCAN charge +2 lies 1.20 eV lower, by its relaxation alone, once the defect has moved to a site nearby, which isn't counted here.", "HSE06": 1.24, "HISS": 1.33, "TASK": 1.36, "r²SCAN": 0.93}, {"member": "6.3 Å into the amorphous HfO₂ from interface 1, monolayer WSe₂ under amorphous HfO₂ (at O142, which was bonded to three Hf)", "note": "In r²SCAN charge +2 lies 1.06 eV lower, by its relaxation alone, once the defect has moved to a site nearby, which isn't counted here. In HSE06's charge +2 the stack has rebonded well beyond the defect, and an atom over 5 Å away has moved by over 1 Å. Its energy and levels include that rearrangement. A cell of twice the area moves HSE06's energy of charge +2 by +0.28 eV, so the values aren't converged to better than that.", "HSE06": 2.17, "HISS": 2.32, "TASK": 2.37, "r²SCAN": 1.82}], "agreement": {"margin": 0.05, "HISS against HSE06": {"on_each_member's_sign": {"agree": 5, "disagree": 0}, "on_each_pair's_order": {"agree": 10, "disagree": 0}, "mean_difference": 0.112, "mean_absolute_difference_as_percent_of_the_mean_size": 6.3, "mean_absolute_difference_in_changes_between_members_as_percent_of_their_mean_size": 6.4}, "TASK against HSE06": {"on_each_member's_sign": {"agree": 5, "disagree": 0}, "on_each_pair's_order": {"agree": 9, "disagree": 1}, "mean_difference": 0.134, "mean_absolute_difference_as_percent_of_the_mean_size": 7.5, "mean_absolute_difference_in_changes_between_members_as_percent_of_their_mean_size": 17.6}, "r²SCAN against HSE06": {"on_each_member's_sign": {"agree": 5, "disagree": 0}, "on_each_pair's_order": {"agree": 9, "disagree": 0, "too_close_to_tell": 1}, "mean_difference": -0.29, "mean_absolute_difference_as_percent_of_the_mean_size": 16.3, "mean_absolute_difference_in_changes_between_members_as_percent_of_their_mean_size": 15.7}}}, {"quantity": "the level +1/0, in eV over the valence edge of monolayer WSe₂", "methods_and_checks": ["Plane-wave PAW DFT, with waves that fade out about a cutoff of 510 eV and end at 561, the one k-point (¼, ¼, ¼) and 0.01 eV of Gaussian smearing. The meta-GGA r²SCAN and the screened hybrid HSE06 each relaxed all the atoms, at a fixed lattice. In this stack r²SCAN has rVV10 and HSE06 has D3(BJ), and the others have no dispersion. In the model that corrects for periodic images, the sheet has its bulk crystal's permittivities over one layer's spacing, and a further 0.6 Å of vacuum, with smoothed edges, parts it from the insulator on each side. That width was fitted to the far atoms' potentials in 58 charged states of such stacks with glasses, and in five with h-BN. Each cell is a periodic stack of 200 to 350 atoms or so, and a charge's images are corrected for in a model of layered dielectrics. Each charge has the lowest form that a search found near that site with the charge kept at the defect. Where a level lies outside the stack's gap, one of its charges is only metastable, and may lie several eV over a form that gives its carrier to the bands. A layer's band edges are calculated apart, in the same functional on a k-mesh, and lined up by the potential at its inner atoms. They are the bulk material's, and lack a thin layer's confinement, though a monolayer's are those of the lone sheet. A crystal's have r²SCAN's shift from spin–orbit coupling, which nothing else has, and a glass's lie in the tails of its bands. Against 10 measured levels of dangling bonds at Si and SiC under SiO₂, HSE06 was 0.58 eV off on average (28% of the gap). That failed our check, as it did no better between like cases than predicting no change. On Si its +1/0 levels were on average 0.31 eV too low (28%), and its 0/−1 levels 0.13 eV too high (12%). On SiC those of a C adatom over a second-layer C, which may not be the measured centre, were 2.01 eV too high (62%). Against 46 measured levels of main-group defects in bulk crystals, placed in the middle of such stacks' channels, HSE06 gave a value for 43, and was 0.13 eV off on average (7% of the gap). That missed our marks, but beat predicting no change between like cases. Against 24 measured levels of transition metals placed likewise, HSE06 was 0.18 eV off on average (13% of the gap). That passed our check. Against 9 measured levels in insulators, which are less surely assigned, HSE06 gave a value for 7, and was 0.54 eV off on average (8% of the insulator's calculated gap), mostly too low. That missed our marks, but beat predicting no change between like cases. Against 36 measured valence offsets at insulators, HSE06 was 0.73 eV off on average (36% of their size), mostly too low. That missed our marks, but beat predicting no change between like cases. HSE06's isotropic hyperfine couplings were a median of 22% from 9 measured ones. That missed our marks, but beat predicting no change between like cases. No vacancy was annealed. An ionic glass can close up around an ionised one, so charge +2 may reach lower forms, which would raise its levels. In two bulk cells of amorphous IGZO, anneals gained 0.5 to 0.9 eV, though much of that may have been the glass's own ageing."], "members": [{"member": "2.0 Å into the amorphous HfO₂ from interface 1, monolayer WSe₂ under amorphous HfO₂ (at O132, which was bonded to three Hf)", "note": "In HSE06 these two charges are never the lowest together. In HSE06's charge +2 a neighbouring O has moved into the vacant site and left its own, which makes another defect. So a level between such a charge and another joins two different defects. In HSE06 these atoms have left their sites in the clean stack, by up to 1.5 Å: in charge +2, O162. The energies and levels of such a charge include that rearrangement.", "HSE06": 1.61, "HISS": 1.72, "TASK": 1.75, "r²SCAN": 1.39}, {"member": "2.5 Å into the amorphous HfO₂ from interface 1, monolayer WSe₂ under amorphous HfO₂ (at O185, which was bonded to three Hf)", "note": "In HSE06 these two charges are never the lowest together. In HSE06's charge +2 every held start rebonded, so that the defect left the site at which it was made, or spread into the glass. A level to a charge that stayed includes that rearrangement, which needn't be undone when the carrier returns.", "HSE06": 1.55, "TASK": 1.71, "r²SCAN": 1.34}, {"member": "3.2 Å into the amorphous HfO₂ from interface 1, monolayer WSe₂ under amorphous HfO₂ (at O136, which was bonded to three Hf)", "note": "In r²SCAN charge +2 lies 0.88 eV lower, by its relaxation alone, once the defect has moved to a site nearby, which isn't counted here. In HSE06's charge +2, +1 and 0 a neighbouring O has moved into the vacant site and left its own, which makes another defect.", "HSE06": 1.7, "HISS": 1.86, "TASK": 1.97, "r²SCAN": 1.43}, {"member": "4.6 Å into the amorphous HfO₂ from interface 1, monolayer WSe₂ under amorphous HfO₂ (at O157, which was bonded to four Hf)", "note": "In HSE06 these two charges are never the lowest together.", "HSE06": 1.55, "HISS": 1.67, "TASK": 1.62, "r²SCAN": 1.33}, {"member": "5.2 Å into the amorphous HfO₂ from interface 1, monolayer WSe₂ under amorphous HfO₂ (at O173, which was bonded to four Hf)", "note": "In HSE06 these two charges are never the lowest together. In r²SCAN charge +2 lies 1.20 eV lower, by its relaxation alone, once the defect has moved to a site nearby, which isn't counted here.", "HSE06": 1.16, "HISS": 1.26, "TASK": 1.4, "r²SCAN": 0.95}, {"member": "6.3 Å into the amorphous HfO₂ from interface 1, monolayer WSe₂ under amorphous HfO₂ (at O142, which was bonded to three Hf)", "note": "In HSE06 these two charges are never the lowest together. In r²SCAN charge +2 lies 1.06 eV lower, by its relaxation alone, once the defect has moved to a site nearby, which isn't counted here. In HSE06's charge +2 the stack has rebonded well beyond the defect, and an atom over 5 Å away has moved by over 1 Å. Its energy and levels include that rearrangement. A cell of twice the area moves HSE06's energy of charge +2 by +0.28 eV, so the values aren't converged to better than that.", "HISS": 2.21, "TASK": 2.26, "r²SCAN": 1.88}]}, {"quantity": "the formation energy of charge +2, in eV, with atoms exchanged with their elements and the Fermi level at the valence edge of monolayer WSe₂", "methods_and_checks": ["Plane-wave PAW DFT, with waves that fade out about a cutoff of 510 eV and end at 561, the one k-point (¼, ¼, ¼) and 0.01 eV of Gaussian smearing. The meta-GGA r²SCAN and the screened hybrid HSE06 each relaxed all the atoms, at a fixed lattice. In this stack r²SCAN has rVV10 and HSE06 has D3(BJ), and the others have no dispersion. In the model that corrects for periodic images, the sheet has its bulk crystal's permittivities over one layer's spacing, and a further 0.6 Å of vacuum, with smoothed edges, parts it from the insulator on each side. That width was fitted to the far atoms' potentials in 58 charged states of such stacks with glasses, and in five with h-BN. Each cell is a periodic stack of 200 to 350 atoms or so, and a charge's images are corrected for in a model of layered dielectrics. Each charge has the lowest form that a search found near that site with the charge kept at the defect. Where a level lies outside the stack's gap, one of its charges is only metastable, and may lie several eV over a form that gives its carrier to the bands. A layer's band edges are calculated apart, in the same functional on a k-mesh, and lined up by the potential at its inner atoms. They are the bulk material's, and lack a thin layer's confinement, though a monolayer's are those of the lone sheet. A crystal's have r²SCAN's shift from spin–orbit coupling, which nothing else has, and a glass's lie in the tails of its bands. Against 10 measured levels of dangling bonds at Si and SiC under SiO₂, HSE06 was 0.58 eV off on average (28% of the gap). That failed our check, as it did no better between like cases than predicting no change. On Si its +1/0 levels were on average 0.31 eV too low (28%), and its 0/−1 levels 0.13 eV too high (12%). On SiC those of a C adatom over a second-layer C, which may not be the measured centre, were 2.01 eV too high (62%). Against 46 measured levels of main-group defects in bulk crystals, placed in the middle of such stacks' channels, HSE06 gave a value for 43, and was 0.13 eV off on average (7% of the gap). That missed our marks, but beat predicting no change between like cases. Against 24 measured levels of transition metals placed likewise, HSE06 was 0.18 eV off on average (13% of the gap). That passed our check. Against 9 measured levels in insulators, which are less surely assigned, HSE06 gave a value for 7, and was 0.54 eV off on average (8% of the insulator's calculated gap), mostly too low. That missed our marks, but beat predicting no change between like cases. Against 36 measured valence offsets at insulators, HSE06 was 0.73 eV off on average (36% of their size), mostly too low. That missed our marks, but beat predicting no change between like cases. HSE06's isotropic hyperfine couplings were a median of 22% from 9 measured ones. That missed our marks, but beat predicting no change between like cases. No vacancy was annealed. An ionic glass can close up around an ionised one, so charge +2 may reach lower forms, which would raise its levels. In two bulk cells of amorphous IGZO, anneals gained 0.5 to 0.9 eV, though much of that may have been the glass's own ageing."], "members": [{"member": "2.0 Å into the amorphous HfO₂ from interface 1, monolayer WSe₂ under amorphous HfO₂ (at O132, which was bonded to three Hf)", "note": "In HSE06's charge +2 a neighbouring O has moved into the vacant site and left its own, which makes another defect. So a level between such a charge and another joins two different defects. In HSE06 these atoms have left their sites in the clean stack, by up to 1.5 Å: in charge +2, O162. The energies and levels of such a charge include that rearrangement.", "r²SCAN": 3.83}, {"member": "2.5 Å into the amorphous HfO₂ from interface 1, monolayer WSe₂ under amorphous HfO₂ (at O185, which was bonded to three Hf)", "note": "In HSE06's charge +2 every held start rebonded, so that the defect left the site at which it was made, or spread into the glass. A level to a charge that stayed includes that rearrangement, which needn't be undone when the carrier returns.", "HSE06": 2.64, "HISS": 2.58, "r²SCAN": 3.42}, {"member": "3.2 Å into the amorphous HfO₂ from interface 1, monolayer WSe₂ under amorphous HfO₂ (at O136, which was bonded to three Hf)", "note": "In r²SCAN charge +2 lies 0.88 eV lower, by its relaxation alone, once the defect has moved to a site nearby, which isn't counted here. In HSE06's charge +2, +1 and 0 a neighbouring O has moved into the vacant site and left its own, which makes another defect.", "HSE06": 2.94, "HISS": 2.88, "r²SCAN": 3.53}, {"member": "4.6 Å into the amorphous HfO₂ from interface 1, monolayer WSe₂ under amorphous HfO₂ (at O157, which was bonded to four Hf)", "HSE06": 2.8, "HISS": 2.77, "r²SCAN": 3.47}, {"member": "5.2 Å into the amorphous HfO₂ from interface 1, monolayer WSe₂ under amorphous HfO₂ (at O173, which was bonded to four Hf)", "note": "In r²SCAN charge +2 lies 1.20 eV lower, by its relaxation alone, once the defect has moved to a site nearby, which isn't counted here.", "HSE06": 3.72, "HISS": 3.76, "r²SCAN": 4.54}, {"member": "6.3 Å into the amorphous HfO₂ from interface 1, monolayer WSe₂ under amorphous HfO₂ (at O142, which was bonded to three Hf)", "note": "In r²SCAN charge +2 lies 1.06 eV lower, by its relaxation alone, once the defect has moved to a site nearby, which isn't counted here. In HSE06's charge +2 the stack has rebonded well beyond the defect, and an atom over 5 Å away has moved by over 1 Å. Its energy and levels include that rearrangement. A cell of twice the area moves HSE06's energy of charge +2 by +0.28 eV, so the values aren't converged to better than that.", "HSE06": 2.28, "r²SCAN": 3.16}]}, {"quantity": "the formation energy of charge +1, in eV, with atoms exchanged with their elements and the Fermi level at the valence edge of monolayer WSe₂", "methods_and_checks": ["Plane-wave PAW DFT, with waves that fade out about a cutoff of 510 eV and end at 561, the one k-point (¼, ¼, ¼) and 0.01 eV of Gaussian smearing. The meta-GGA r²SCAN and the screened hybrid HSE06 each relaxed all the atoms, at a fixed lattice. In this stack r²SCAN has rVV10 and HSE06 has D3(BJ), and the others have no dispersion. In the model that corrects for periodic images, the sheet has its bulk crystal's permittivities over one layer's spacing, and a further 0.6 Å of vacuum, with smoothed edges, parts it from the insulator on each side. That width was fitted to the far atoms' potentials in 58 charged states of such stacks with glasses, and in five with h-BN. Each cell is a periodic stack of 200 to 350 atoms or so, and a charge's images are corrected for in a model of layered dielectrics. Each charge has the lowest form that a search found near that site with the charge kept at the defect. Where a level lies outside the stack's gap, one of its charges is only metastable, and may lie several eV over a form that gives its carrier to the bands. A layer's band edges are calculated apart, in the same functional on a k-mesh, and lined up by the potential at its inner atoms. They are the bulk material's, and lack a thin layer's confinement, though a monolayer's are those of the lone sheet. A crystal's have r²SCAN's shift from spin–orbit coupling, which nothing else has, and a glass's lie in the tails of its bands. Against 10 measured levels of dangling bonds at Si and SiC under SiO₂, HSE06 was 0.58 eV off on average (28% of the gap). That failed our check, as it did no better between like cases than predicting no change. On Si its +1/0 levels were on average 0.31 eV too low (28%), and its 0/−1 levels 0.13 eV too high (12%). On SiC those of a C adatom over a second-layer C, which may not be the measured centre, were 2.01 eV too high (62%). Against 46 measured levels of main-group defects in bulk crystals, placed in the middle of such stacks' channels, HSE06 gave a value for 43, and was 0.13 eV off on average (7% of the gap). That missed our marks, but beat predicting no change between like cases. Against 24 measured levels of transition metals placed likewise, HSE06 was 0.18 eV off on average (13% of the gap). That passed our check. Against 9 measured levels in insulators, which are less surely assigned, HSE06 gave a value for 7, and was 0.54 eV off on average (8% of the insulator's calculated gap), mostly too low. That missed our marks, but beat predicting no change between like cases. Against 36 measured valence offsets at insulators, HSE06 was 0.73 eV off on average (36% of their size), mostly too low. That missed our marks, but beat predicting no change between like cases. HSE06's isotropic hyperfine couplings were a median of 22% from 9 measured ones. That missed our marks, but beat predicting no change between like cases. No vacancy was annealed. An ionic glass can close up around an ionised one, so charge +2 may reach lower forms, which would raise its levels. In two bulk cells of amorphous IGZO, anneals gained 0.5 to 0.9 eV, though much of that may have been the glass's own ageing."], "members": [{"member": "2.0 Å into the amorphous HfO₂ from interface 1, monolayer WSe₂ under amorphous HfO₂ (at O132, which was bonded to three Hf)", "note": "In HSE06's charge +2 a neighbouring O has moved into the vacant site and left its own, which makes another defect. So a level between such a charge and another joins two different defects. In HSE06 these atoms have left their sites in the clean stack, by up to 1.5 Å: in charge +2, O162. The energies and levels of such a charge include that rearrangement.", "HSE06": 5.1, "HISS": 5.17, "r²SCAN": 5.47}, {"member": "2.5 Å into the amorphous HfO₂ from interface 1, monolayer WSe₂ under amorphous HfO₂ (at O185, which was bonded to three Hf)", "note": "In HSE06's charge +2 every held start rebonded, so that the defect left the site at which it was made, or spread into the glass. A level to a charge that stayed includes that rearrangement, which needn't be undone when the carrier returns.", "HSE06": 4.92, "HISS": 4.98, "r²SCAN": 5.4}, {"member": "3.2 Å into the amorphous HfO₂ from interface 1, monolayer WSe₂ under amorphous HfO₂ (at O136, which was bonded to three Hf)", "note": "In r²SCAN charge +2 lies 0.88 eV lower, by its relaxation alone, once the defect has moved to a site nearby, which isn't counted here. In HSE06's charge +2, +1 and 0 a neighbouring O has moved into the vacant site and left its own, which makes another defect.", "HSE06": 4.33, "HISS": 4.33, "r²SCAN": 4.66}, {"member": "4.6 Å into the amorphous HfO₂ from interface 1, monolayer WSe₂ under amorphous HfO₂ (at O157, which was bonded to four Hf)", "HSE06": 4.71, "HISS": 4.78, "r²SCAN": 5.14}, {"member": "5.2 Å into the amorphous HfO₂ from interface 1, monolayer WSe₂ under amorphous HfO₂ (at O173, which was bonded to four Hf)", "note": "In r²SCAN charge +2 lies 1.20 eV lower, by its relaxation alone, once the defect has moved to a site nearby, which isn't counted here.", "HSE06": 5.05, "HISS": 5.16, "r²SCAN": 5.46}, {"member": "6.3 Å into the amorphous HfO₂ from interface 1, monolayer WSe₂ under amorphous HfO₂ (at O142, which was bonded to three Hf)", "note": "In r²SCAN charge +2 lies 1.06 eV lower, by its relaxation alone, once the defect has moved to a site nearby, which isn't counted here. In HSE06's charge +2 the stack has rebonded well beyond the defect, and an atom over 5 Å away has moved by over 1 Å. Its energy and levels include that rearrangement. A cell of twice the area moves HSE06's energy of charge +2 by +0.28 eV, so the values aren't converged to better than that.", "HSE06": 4.53, "HISS": 4.57, "r²SCAN": 4.92}], "agreement": {"margin": 0.05, "all methods": {"on_each_member's_sign": {"agree": 6, "disagree": 0}, "on_each_pair's_order": {"agree": 14, "disagree": 0, "too_close_to_tell": 1}}, "HISS against HSE06": {"on_each_member's_sign": {"agree": 6, "disagree": 0}, "on_each_pair's_order": {"agree": 14, "disagree": 0, "too_close_to_tell": 1}, "mean_difference": 0.0583, "mean_absolute_difference_as_percent_of_the_mean_size": 1.2, "mean_absolute_difference_in_changes_between_members_as_percent_of_their_mean_size": 11.6}, "r²SCAN against HSE06": {"on_each_member's_sign": {"agree": 6, "disagree": 0}, "on_each_pair's_order": {"agree": 14, "disagree": 0, "too_close_to_tell": 1}, "mean_difference": 0.402, "mean_absolute_difference_as_percent_of_the_mean_size": 8.4, "mean_absolute_difference_in_changes_between_members_as_percent_of_their_mean_size": 16.9}}}, {"quantity": "the formation energy of charge 0, in eV, with atoms exchanged with their elements", "methods_and_checks": ["Plane-wave PAW DFT, with waves that fade out about a cutoff of 510 eV and end at 561, the one k-point (¼, ¼, ¼) and 0.01 eV of Gaussian smearing. The meta-GGA r²SCAN and the screened hybrid HSE06 each relaxed all the atoms, at a fixed lattice. In this stack r²SCAN has rVV10 and HSE06 has D3(BJ), and the others have no dispersion. In the model that corrects for periodic images, the sheet has its bulk crystal's permittivities over one layer's spacing, and a further 0.6 Å of vacuum, with smoothed edges, parts it from the insulator on each side. That width was fitted to the far atoms' potentials in 58 charged states of such stacks with glasses, and in five with h-BN. Each cell is a periodic stack of 200 to 350 atoms or so, and a charge's images are corrected for in a model of layered dielectrics. Each charge has the lowest form that a search found near that site with the charge kept at the defect. Where a level lies outside the stack's gap, one of its charges is only metastable, and may lie several eV over a form that gives its carrier to the bands. A layer's band edges are calculated apart, in the same functional on a k-mesh, and lined up by the potential at its inner atoms. They are the bulk material's, and lack a thin layer's confinement, though a monolayer's are those of the lone sheet. A crystal's have r²SCAN's shift from spin–orbit coupling, which nothing else has, and a glass's lie in the tails of its bands. Against 10 measured levels of dangling bonds at Si and SiC under SiO₂, HSE06 was 0.58 eV off on average (28% of the gap). That failed our check, as it did no better between like cases than predicting no change. On Si its +1/0 levels were on average 0.31 eV too low (28%), and its 0/−1 levels 0.13 eV too high (12%). On SiC those of a C adatom over a second-layer C, which may not be the measured centre, were 2.01 eV too high (62%). Against 46 measured levels of main-group defects in bulk crystals, placed in the middle of such stacks' channels, HSE06 gave a value for 43, and was 0.13 eV off on average (7% of the gap). That missed our marks, but beat predicting no change between like cases. Against 24 measured levels of transition metals placed likewise, HSE06 was 0.18 eV off on average (13% of the gap). That passed our check. Against 9 measured levels in insulators, which are less surely assigned, HSE06 gave a value for 7, and was 0.54 eV off on average (8% of the insulator's calculated gap), mostly too low. That missed our marks, but beat predicting no change between like cases. Against 36 measured valence offsets at insulators, HSE06 was 0.73 eV off on average (36% of their size), mostly too low. That missed our marks, but beat predicting no change between like cases. HSE06's isotropic hyperfine couplings were a median of 22% from 9 measured ones. That missed our marks, but beat predicting no change between like cases. No vacancy was annealed. An ionic glass can close up around an ionised one, so charge +2 may reach lower forms, which would raise its levels. In two bulk cells of amorphous IGZO, anneals gained 0.5 to 0.9 eV, though much of that may have been the glass's own ageing."], "members": [{"member": "2.0 Å into the amorphous HfO₂ from interface 1, monolayer WSe₂ under amorphous HfO₂ (at O132, which was bonded to three Hf)", "note": "In HSE06's charge +2 a neighbouring O has moved into the vacant site and left its own, which makes another defect. So a level between such a charge and another joins two different defects. In HSE06 these atoms have left their sites in the clean stack, by up to 1.5 Å: in charge +2, O162. The energies and levels of such a charge include that rearrangement.", "HSE06": 6.7, "HISS": 6.89, "r²SCAN": 6.86}, {"member": "2.5 Å into the amorphous HfO₂ from interface 1, monolayer WSe₂ under amorphous HfO₂ (at O185, which was bonded to three Hf)", "note": "In HSE06's charge +2 every held start rebonded, so that the defect left the site at which it was made, or spread into the glass. A level to a charge that stayed includes that rearrangement, which needn't be undone when the carrier returns.", "HSE06": 6.47, "HISS": 6.62, "r²SCAN": 6.75}, {"member": "3.2 Å into the amorphous HfO₂ from interface 1, monolayer WSe₂ under amorphous HfO₂ (at O136, which was bonded to three Hf)", "note": "In r²SCAN charge +2 lies 0.88 eV lower, by its relaxation alone, once the defect has moved to a site nearby, which isn't counted here. In HSE06's charge +2, +1 and 0 a neighbouring O has moved into the vacant site and left its own, which makes another defect.", "HSE06": 6.03, "HISS": 6.19, "r²SCAN": 6.08}, {"member": "4.6 Å into the amorphous HfO₂ from interface 1, monolayer WSe₂ under amorphous HfO₂ (at O157, which was bonded to four Hf)", "HSE06": 6.26, "HISS": 6.45, "r²SCAN": 6.47}, {"member": "5.2 Å into the amorphous HfO₂ from interface 1, monolayer WSe₂ under amorphous HfO₂ (at O173, which was bonded to four Hf)", "note": "In r²SCAN charge +2 lies 1.20 eV lower, by its relaxation alone, once the defect has moved to a site nearby, which isn't counted here.", "HSE06": 6.21, "HISS": 6.42, "r²SCAN": 6.41}, {"member": "6.3 Å into the amorphous HfO₂ from interface 1, monolayer WSe₂ under amorphous HfO₂ (at O142, which was bonded to three Hf)", "note": "In r²SCAN charge +2 lies 1.06 eV lower, by its relaxation alone, once the defect has moved to a site nearby, which isn't counted here. In HSE06's charge +2 the stack has rebonded well beyond the defect, and an atom over 5 Å away has moved by over 1 Å. Its energy and levels include that rearrangement. A cell of twice the area moves HSE06's energy of charge +2 by +0.28 eV, so the values aren't converged to better than that.", "HSE06": 6.62, "HISS": 6.78, "r²SCAN": 6.8}], "agreement": {"margin": 0.05, "all methods": {"on_each_member's_sign": {"agree": 6, "disagree": 0}, "on_each_pair's_order": {"agree": 13, "disagree": 0, "too_close_to_tell": 2}}, "HISS against HSE06": {"on_each_member's_sign": {"agree": 6, "disagree": 0}, "on_each_pair's_order": {"agree": 14, "disagree": 0, "too_close_to_tell": 1}, "mean_difference": 0.177, "mean_absolute_difference_as_percent_of_the_mean_size": 2.8, "mean_absolute_difference_in_changes_between_members_as_percent_of_their_mean_size": 8.8}, "r²SCAN against HSE06": {"on_each_member's_sign": {"agree": 6, "disagree": 0}, "on_each_pair's_order": {"agree": 13, "disagree": 0, "too_close_to_tell": 2}, "mean_difference": 0.18, "mean_absolute_difference_as_percent_of_the_mean_size": 2.8, "mean_absolute_difference_in_changes_between_members_as_percent_of_their_mean_size": 27.6}}}]}